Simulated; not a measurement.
{"formula": "Ba3SrMg4F16", "space_group": "Cm", "property": "band gap under pressure", "method": {"name": "r²SCAN, from cells of slightly less and more volume with the shape and atoms relaxed, at 0 K", "program": "dft", "known_error": "In our tests of r²SCAN on nine mostly stiff crystals without moments, the gap's dE/d ln V was on average 1.0 eV from the measured one and its dE/dP 7 meV per GPa, though a soft crystal's error per GPa can be many times that."}, "notes": ["The remaining notes are on the crystal's structure and ground state.", "The gap of a halide in r²SCAN is typically 25 to 35% too narrow, by our tests."], "values": {"gap_slope_with_pressure_meV_per_GPa": 115, "gap_slope_with_log_volume_eV": -7.06, "least_direct_gap_slope_with_log_volume_eV": null, "hydrostatic_bulk_modulus_GPa": 61.5}, "structure": {"cell": {"a": 18.437, "b": 4.078, "c": 11.54, "beta": 128.23}, "sites": [["Ba", "2a", 0, 0, 0], ["Ba", "2a", 0.0045, 0, 0.5017], ["Ba", "2a", 0.2978, 0, 0.0508], ["Sr", "2a", 0.3107, 0, 0.5657], ["Mg", "2a", 0.5651, 0, 0.7959], ["Mg", "2a", 0.5645, 0, 0.2948], ["Mg", "2a", 0.7357, 0, 0.2246], ["Mg", "2a", 0.7368, 0, 0.7118], ["F", "2a", 0.0662, 0, 0.2939], ["F", "2a", 0.0724, 0, 0.7984], ["F", "2a", 0.2303, 0, 0.212], ["F", "2a", 0.2334, 0, 0.6995], ["F", "2a", 0.4524, 0, 0.5863], ["F", "2a", 0.4513, 0, 0.0855], ["F", "2a", 0.4791, 0, 0.8396], ["F", "2a", 0.482, 0, 0.3459], ["F", "2a", 0.6193, 0, 0.1908], ["F", "2a", 0.6258, 0, 0.6991], ["F", "2a", 0.6745, 0, 0.0031], ["F", "2a", 0.676, 0, 0.4977], ["F", "2a", 0.8095, 0, 0.4383], ["F", "2a", 0.8153, 0, 0.9257], ["F", "2a", 0.846, 0, 0.2355], ["F", "2a", 0.8474, 0, 0.7217]], "relaxed_in": "r²SCAN", "starting_structure": "a calculated one from the Materials Project"}, "ground_state": {"method": "r²SCAN", "program": "dft", "energy_above_hull_meV_per_atom": 14, "band_gap_eV": 7.8, "magnetic_order": "none"}, "notes_on_the_results": {"notes": ["With 2% less and more volume (steps of 0.02 in ln V), and the shape and atoms relaxed, the pressure changes by +1.26 and −1.19 GPa, which is a bulk modulus of 61.5 GPa. Each 1% of volume changes a by 0.46%, b by 0.13% and c by 0.33%, and the angles too.", "The r²SCAN gap changes by +143 meV when squeezed and by −140 meV when stretched, so dE/d ln V is −7.06 eV and dE/dP is 114.9 meV per GPa.", "The least direct gap is given no slope, since the cell folds the bands of a smaller one."]}, "run_times": {"this_property": ["r²SCAN relaxation in a fixed cell, 7 runs (24 atoms, 120 k-points): from 38 s (4 steps) to 74 s (5 steps) on 16 vCPUs (Intel Xeon), summing to 6.6 min.", "r²SCAN single point with band energies, 3 runs (24 atoms, bands at 61 k-points): from 25 s (24 k-points) to 37 s (36 k-points) on 16 vCPUs (Intel Xeon), summing to 88 s.", "Together these used 2.1 vCPU-hours."]}}